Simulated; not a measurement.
{"formula": "AgNiO2", "space_group": "P6_3/mmc", "property": "band gap", "method": {"name": "HSE06, without phonons or spin–orbit coupling", "program": "dft", "known_error": "In our tests HSE06 and r²SCAN disagreed on which magnets are half-metals, as on Co₂MnSi and Co₂FeSi, and we have no test of one spin's gap against measurement."}, "notes": ["HSE06 exaggerates a metal's splitting of the spins, and can make a half-metal of one that really has no such gap, or no moments.", "The calculation keeps the crystal's symmetry, so it could miss a gap that needs orbitals or charges to order, or atoms to pair.", "The remaining notes are on the crystal's structure and ground state.", "r²SCAN+U can choose the wrong magnetic order, or give one to a crystal that really has none."], "caution": "The crystal's structure or ground state is in some doubt; see the notes after the results.", "structure": {"cell": {"a": 2.947, "c": 12.202}, "sites": [["Ag", "2c", "1/3", "2/3", 0.25], ["Ni", "2a", 0, 0, 0], ["O", "4f", "1/3", "2/3", 0.0815]], "relaxed_in": "r²SCAN+U (U = 2.4 eV on Ni)", "starting_structure": "a calculated one from the Materials Project"}, "values": {"band_gap_eV": 0.0, "gap_of_one_spin_eV": 3.29, "sizes_of_the_largest_moments_within_atomic_spheres_μB": {"Ni": 1.24, "O": 0.12}}, "measured": ["Measured on AgNiO2 (2H hexagonal, charge-ordered sqrt3 x sqrt3 cell, P6322): ordered moment 1.522 μB (for Ni, 4 K, neutron powder diffraction).", "Measured on AgNiO2 (2H delafossite, charge-ordered tripled cell, P6322): ordered moment 1.552 μB (for Ni, 4 K, neutron powder diffraction)."], "ground_state": {"method": "r²SCAN+U", "program": "dft", "energy_above_hull_meV_per_atom": 0, "band_gap_eV": 0.0, "magnetic_order": "ferromagnetic"}, "notes_on_the_results": {"notes": ["It is a half-metal in HSE06: the minority spin has a gap of 3.29 eV, with the Fermi level about 1.0 eV above the gap's lower edge.", "In r²SCAN+U it is a half-metal too.", "The remaining notes are on the crystal's structure and ground state.", "The crystal comes out as a metal with its U, which suits insulators: a U favours moments, and an order of charges or orbitals that would open a gap can be missed."]}, "run_times": {"this_property": ["HSE06 single point with band energies, 2 runs (8 atoms, 243 k-points, bands at 10 k-points, spin-polarised): 3.3 to 3.4 min each on 16 vCPUs (AMD EPYC).", "PBEsol+U single point, 6 runs (8 atoms, 50 k-points, spin-polarised): 3 to 7 s each on 4 vCPUs, summing to 34 s.", "PBEsol+U search for the lowest filling of the orbitals (8 atoms, 50 k-points, spin-polarised, light settings): 29 s on 4 vCPUs (AMD EPYC).", "Together these used 1.9 vCPU-hours."]}}